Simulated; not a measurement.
{"formula": "SrMg14NiO16", "space_group": "Pmmm", "property": "orbital make-up of the electronic states", "method": {"name": "r²SCAN+U (U = 2.4 eV on Ni), with Löwdin's projections of the states", "program": "our DFT code", "known_error": "In our tests on eleven compounds of Cr to Ni, VASP's U, which acts on other orbitals than our DFT code's, gave the d states 1 to 9 points more of the valence edge, in one made the lowest empty state another band's, and moved the d states' centre up by up to 0.4 eV and the anion's p down by up to 0.6 in the five where those were compared, while another choice of orbitals often changes a share by 10 to 60% of itself."}, "notes": ["Our DFT code projects the states on free atoms' orbitals, made orthogonal by Löwdin's method, and our own script averages over energy, so counts and shares are approximate.", "A shell's centre is the mean energy of the middle 80% of its filled states, over all its element's atoms, and its marks are the means around their 10% and 90% points. Its count includes its share of the bonds, so a formally empty shell has one too.", "What a shell has below the lowest energy that is counted, as in the 2s bands of N, O and F, is left out, so its count can be short.", "Energies are from the valence-band top, and states are counted down to −12 eV. A shell may have gaps between its marks, so its centre is a mean and needn't be a level. Weight in a distant band can pull a mark far out, and the centre too.", "The U lowers the filled states of the shell that it acts on and raises the empty ones, so these figures depend on its size.", "The shares of the highest filled and the lowest empty state are means over any states that are degenerate with them. Those within 0.3 eV can differ, since a flatter band nearby can outweigh that state.", "The rest of the states lies in shells that aren't named, such as most elements' outer s, or in no orbital, as between the atoms. Most metals' empty p shells aren't projected on, so their neighbours' counts and shares take in part of that weight.", "The empty d shell of Sr is projected on for the shares, and not for the counts.", "The d shell of Sr is wide enough to take in part of the neighbours' states, so its weight in the filled states can be too high.", "The remaining notes are on the crystal's structure and ground state.", "In our tests on oxides of divalent Mn or Ni, the gap in r²SCAN with a U was mostly too narrow, by up to 1.8 eV.", "r²SCAN+U can choose the wrong magnetic order, or give one to a crystal that really has none."], "values": {"filled_shells": {"Ni 3d": {"electrons_per_atom": 8.2, "centre_eV": -3.0, "lower_mark_eV": -5.5, "upper_mark_eV": -1.2}, "O 2p": {"electrons_per_atom": 5.5, "centre_eV": -3.03, "lower_mark_eV": -5.0, "upper_mark_eV": -1.7}}, "shares_within_0.3_eV_of_the_valence_band_top_percent": {"O 2p": 84, "Ni 3d": 4, "the rest": 12}, "shares_within_0.3_eV_of_the_conduction_band_bottom_percent": {"Ni 3d": 85, "O 2p": 11, "the rest": 5}, "shares_of_the_highest_filled_state_percent": {"O 2p": 88, "the rest": 12}, "shares_of_the_lowest_empty_state_percent": {"Ni 3d": 86, "O 2p": 10, "the rest": 3}}, "structure": {"cell": {"a": 4.338, "b": 8.54, "c": 8.552}, "sites": [["Sr", "1a", 0, 0, 0], ["Mg", "1c", 0, 0, 0.5], ["Mg", "1g", 0, 0.5, 0.5], ["Mg", "2o", 0.5, 0.2604, 0], ["Mg", "2p", 0.5, 0.2517, 0.5], ["Mg", "2s", 0.5, 0, 0.2595], ["Mg", "2t", 0.5, 0.5, 0.2499], ["Mg", "4u", 0, 0.2561, 0.2553], ["Ni", "1e", 0, 0.5, 0], ["O", "1b", 0.5, 0, 0], ["O", "1d", 0.5, 0, 0.5], ["O", "1f", 0.5, 0.5, 0], ["O", "1h", 0.5, 0.5, 0.5], ["O", "2m", 0, 0.2709, 0], ["O", "2n", 0, 0.2547, 0.5], ["O", "2q", 0, 0, 0.2719], ["O", "2r", 0, 0.5, 0.2557], ["O", "4v", 0.5, 0.2505, 0.2497]], "relaxed_in": "r²SCAN+U (U = 2.4 eV on Ni)", "starting_structure": "a calculated one from the Materials Project"}, "ground_state": {"method": "r²SCAN+U", "program": "our DFT code", "energy_above_hull_meV_per_atom": 98, "magnetic_order": "antiferromagnetic"}, "run_times": {"this_property": ["Our DFT code, r²SCAN+U single point with density of states, 2 runs (64 atoms, 4×4×4 k-mesh, 8×8×8 k-mesh for the density of states, spin-polarised): 3.8 to 4.2 min each on 16 vCPUs (AMD EPYC).", "Of these, the runs added for the analysis of the shells (methods run: r²SCAN+U) used 60 vCPU-minutes.", "Of these, the runs added for the analysis of the band edges (methods run: r²SCAN+U) used 66 vCPU-minutes.", "A calculation may also rest on runs that weren't added for it."]}}